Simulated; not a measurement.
{"formula": "Nb3Cu2N", "space_group": "P4_132", "property": "Bader charges", "method": {"name": "r²SCAN, with Bader's analysis of the density", "program": "our DFT code", "known_error": "In our tests on over 100 crystals, our DFT code's and VASP's mean charges of an element differed by 0.01 e in the median, and by about 0.3 e at most, in perchlorates, where our DFT code's match a calculation with all the electrons."}, "notes": ["A Bader charge is not an oxidation state: in a salt it's usually smaller, and in an alloy it also counts how the atoms share the space.", "Our own script averages the atoms' charges, and gives any maximum of the density on a bond between two like atoms of a non-metal or metalloid to those atoms.", "Electrons between the atoms, as in an electride, count as an atom's unless the density has a maximum there."], "structure": {"cell": {"a": 6.889}, "sites": [["Nb", "12d", 0.125, 0.2069, 0.4569], ["Cu", "8c", 0.0721, 0.0721, 0.0721], ["N", "4a", 0.375, 0.375, 0.375]], "relaxed_in": "r²SCAN", "starting_structure": "a calculated one from the Alexandria database"}, "values": {"mean_charges_e": {"Nb": 1.01, "Cu": -0.63, "N": -1.76}, "mean_basin_volumes_Å3": {"Nb": 14.2, "Cu": 14.6, "N": 9.7}}, "ground_state": {"method": "r²SCAN", "program": "our DFT code", "energy_above_hull_meV_per_atom": 43, "magnetic_order": "none"}, "run_times": {"this_property": ["Our DFT code, r²SCAN single point with Bader charges (24 atoms, 7×7×7 k-mesh): 70 s on 4 vCPUs (Intel Xeon)."]}}